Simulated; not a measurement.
{"formula": "PdPtZn6", "space_group": "Fmmm", "property": "optical response and colour of a metal", "method": {"name": "r²SCAN", "program": "dft", "known_error": "In our tests on 21 metals, its reflectance near 633 nm missed the measured one by 4 percentage points in the median, but by 19 to 28 in copper, TiN and AuAl₂, and in an earlier test by 38 in VN."}, "notes": ["The spectrum is that of independent particles, without local fields or spin–orbit coupling. The free electrons' damping isn't calculated, but taken as 0.1 eV. The transitions between bands are smeared by 0.1 eV, and their lifetimes, which would smooth peaks and dips, are left out.", "A reflectance is a flat surface's at normal incidence, and the colour is that of its mirror reflection in daylight. They and ε are means over polarisations. The film is free-standing and has that mean ε, and the sunlight is AM1.5G. The sphere is far smaller than the wavelength, and a value for a range is a mean over photon energy.", "The lowest plasmon is taken as the first energy at which ε₁ rises through zero with an ε₂ under 2, or under 5 if that zero is sharp. The strongest peak of energy loss can lie far higher. Over 8 eV ε₁ often grazes zero, so the plasmon can be many eV wide, and another zero could have counted. Its energy hasn't been tested against measurement."], "caution": "The crystal's structure or ground state is in some doubt; see the notes after the results.", "structure": {"cell": {"a": 5.706, "b": 7.345, "c": 10.767}, "sites": [["Pd", "4a", 0, 0, 0], ["Pt", "4b", 0, 0, 0.5], ["Zn", "8i", 0, 0, 0.2512], ["Zn", "16j", 0.25, 0.25, 0.1231]], "relaxed_in": "r²SCAN", "starting_structure": "a calculated one from the Alexandria database"}, "values": {"unscreened_plasma_energy_of_free_electrons_eV": 7.46, "least_unscreened_plasma_energy_over_polarisations_eV": 6.55, "polarisation_of_plasmon_and_onset": "along b", "lowest_plasmon_eV": 13.46, "interband_onset_eV": null, "reflectance_percent": {"450 nm": 61, "550 nm": 71, "633 nm": 75, "650 nm": 76}, "permittivity_at_633_nm": {"ε1": -17, "ε2": 14}, "interband_ε2": {"0.5 eV": 62, "0.75 eV": 48, "1 eV": 42, "1.25 eV": 31, "1.5 eV": 22, "2 eV": 13, "3 eV": 9.2, "5 eV": 7.6}, "plasmonic_quality_−ε1/ε2_at_633_nm": 1.2, "colour_CIELAB": {"L*": 88, "a*": -1, "b*": 8, "C*": 8}, "sunlight_absorbed_by_an_opaque_piece_percent": 24, "daylight_through_a_10_nm_film_percent": 27, "width_of_hyperbolic_range_eV": 0.0, "absorption_of_a_small_sphere_in_water_um2_per_um3": {"400 to 700 nm": 18, "700 to 1350 nm": 2.5}, "mean_interband_ε2_from_800_to_2500_nm": 39}, "ground_state": {"method": "r²SCAN", "program": "dft", "energy_above_hull_meV_per_atom": 78, "magnetic_order": "none"}, "notes_on_the_results": {"notes": ["The free electrons' plasma energy is 7.46 eV (6.6 along a, 8.2 along b and 7.6 along c). The plasmon is given for light polarised along b, where the crystal conducts best. With the transitions between bands, the lowest plasmon lies at 13.46 eV, where that polarisation's ε₁ rises through zero and ε₂, with the free electrons' part, is 1.5.", "For light polarised along b, the ε₂ of the transitions between bands is already over 1 at 0.3 eV, the lowest energy that is looked at, so no onset is given. A clear window, in which it stays under 1 just above the plasmon, is looked for only where the plasmon lies under 5 eV.", "At 633 nm, by axis, ε is −13 + 15i along a, −22 + 13i along b and −16 + 15i along c. Depending on the polarisation, it reflects 70% along a, 82% along b and 74% along c, a contrast of 12 points.", "The absorption of a small sphere of it in water has no strong, clear peak between 0.5 and 5 eV, but rises to 72 μm² per μm³ by 5 eV. The sphere's plasmon needs ε₁ near −3.5 and a small ε₂.", "The remaining notes are on the crystal's structure and ground state.", "Another structure of this formula, one from Alexandria in space group P4/mmm, lies 46 meV per atom below the crystal."]}, "run_times": {"this_property": ["r²SCAN single point with independent-particle optics (8 atoms, 512 k-points, 102 bands, k·p interpolation between the k-points): 2.3 min on 4 vCPUs (Intel Xeon)."]}}